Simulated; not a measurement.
{"material": "Pm-3m MgPd(110) on Fm-3m Ir₂P(110)", "family": "joints between two conductors", "design": {"substrate": "Ir2P", "film": "MgPd", "fit": 1}, "method": "One abrupt interface between two stoichiometric slabs in vacuum, at 0 K, with the film strained to the substrate. Indices are on the axes of each space group's standard setting. Each crystal was relaxed beforehand in r²SCAN+rVV10 in VASP. The learned potential PET-MAD ranked its faces and endings, and with D3 chose the arrangement, and but for magnetic metals and some other magnets set the film's thinning and inner displacements and each slab's far face, which DFT holds as they are. r²SCAN+rVV10 in our DFT code (PAW, 480 eV, dipole correction) relaxed up to 6 Å on each side of the interface, and the same atoms of each slab alone, for up to three pairs of endings. The values are those of the pair with the highest work of separation less the cost of its two cuts, which is the potential's less what the bare slabs gain in DFT.", "check_against_measurements": {"summary": "The works were compared with published values for 30 pairs. The 6 pairs of solid elements, whose values rest on estimated surface energies, were 0.27 J/m² off (root mean square), but the 24 of a metal on a carbide, nitride or boride, mostly measured as liquid drops and then raised by 28% (the median by which the solid metals' calculated surface energies exceed their liquids' measured surface tensions), were 1.3 J/m² too high on average, and their differences hardly beat predicting none (1.15 against 1.26 J/m²). The work functions of 41 faces, nearly all of elements, were 0.31 eV off, and 0.11 eV too low on average. Works between other compounds, and the distance, are unchecked. About a fifth of the library was added after this comparison: most of its magnets, ordered alloys and semimetals, every crystal of over 24 atoms, and those with Pr, Nd or a noble gas.", "properties": {"work of separation": {"bar": "missed, with an error in a change of 1.18 J/m², against a bar of 0.45 and 1.44 for predicting no change", "least_change_taken_as_resolved": "1.45 J/m²"}, "contact potential": {"bar": "missed, with an error in a change of 0.41 eV, against a bar of 0.30 and 0.82 for predicting no change", "least_change_taken_as_resolved": "0.45 eV"}}}, "warnings": ["Nothing tests how far the two crystals would react in time, or whether this interface could be grown. Other faces, endings or oxygen contents can give very different values."], "substrate": {"formula": "Ir2P", "space_group": "Fm-3m", "lattice_lengths_A": [5.531, 5.531, 5.531], "face": "(110)", "cells_in_the_ending": 1, "outer_planes_before_relaxing": "Ir₂P, Ir₂P at 2.0 Å", "on_the_relaxed_bare_face": "each element's outermost atom lies at a depth of 0.0 Å for P and 0.0 Å for Ir", "bare_work_function_eV": 5.13}, "film": {"formula": "MgPd", "space_group": "Pm-3m", "lattice_lengths_A": [3.142, 3.142, 3.142], "face": "(110)", "cells_in_the_ending": 1, "outer_planes_before_relaxing": "MgPd, MgPd at 2.2 Å", "on_the_relaxed_bare_face": "each element's outermost atom lies at a depth of 0.0 Å for Mg and 0.3 Å for Pd", "note": "The lattice lengths are the unstrained crystal's, and the bare levels the strained film's.", "bare_work_function_eV": 4.1}, "fit": "3 cells of MgPd(110) on 2 of Ir₂P(110), with [1-11] along [001], in 43.3 Å² and 72 atoms; the film is strained by +1.6% and +1.6% in the plane and −1.2% along its normal", "values": {"work_of_separation_J_per_m2": 3.08, "shortest_distance_across_A": 2.45, "contact_potential_eV": -1.04}, "standard_errors": {}, "definitions": {"work_of_separation_J_per_m2": "The energy to part the interface into two relaxed slabs, with the film still strained.", "shortest_distance_across_A": "The shortest distance between an atom of the substrate and one of the film.", "contact_potential_eV": "The film's work function less the substrate's, on the bare faces that join."}, "search": ["the learned potential PET-MAD, with D3's dispersion, relaxed 32 placings, and has a work of separation of 3.31 J/m² for this one", "Ir₂P ends, before relaxing and in one cell of its face, in Ir₂P, Ir₂P at 2.0 Å", "MgPd ends, before relaxing and in one cell of its face, in MgPd, MgPd at 2.2 Å"], "other_endings": [], "bonding": "shortest distance across 2.45 Å (Pd–P, the film's atom first); contacts within 1.17 times their covalent radii and 0.7 Å of both atoms' shortest: Pd–P 4.6 per nm² at 2.45–2.57 Å, Mg–Ir 13.9 per nm² at 2.58–2.97 Å, Pd–Ir 13.9 per nm² at 2.69–3.10 Å, Mg–P 4.6 per nm² at 2.80–2.87 Å", "structure": {"cell_A": [[0.0, 5.531, 0.0], [-7.822, 0.0, 0.0], [0.0, 0.0, 36.0]], "symbols": "Ir Ir P Ir Ir P Ir Ir P Ir Ir P Ir Ir P Ir Ir P Ir Ir P Ir Ir P Ir Ir P Ir Ir P Ir Ir P Ir Ir P Mg Pd Mg Pd Mg Pd Mg Pd Mg Pd Mg Pd Mg Pd Mg Pd Mg Pd Mg Pd Mg Pd Mg Pd Mg Pd Mg Pd Mg Pd Mg Pd Mg Pd Mg Pd", "substrate_atoms": 36, "positions_from_the_learned_potential_A": [[-7.82, 4.17, 6.56], [-3.91, 1.36, 6.56], [-1.95, 2.77, 6.55], [-1.95, 1.38, 8.48], [-1.95, 4.15, 8.48], [-3.91, 0.0, 8.45], [-3.91, 4.15, 10.42], [-7.82, 1.38, 10.42], [-1.95, 2.77, 10.43], [-1.95, 1.38, 12.39], [-1.95, 4.14, 12.38], [-3.91, 5.53, 12.35], [-3.93, 4.14, 14.3], [-3.93, 1.39, 14.3], [-1.95, 2.75, 14.37], [-1.96, 1.31, 16.26], [-2.0, 4.13, 16.25], [-3.95, 0.01, 16.21], [-3.91, 4.17, 6.56], [-7.82, 1.36, 6.56], [-5.86, 2.77, 6.55], [-5.86, 1.38, 8.48], [-5.86, 4.15, 8.48], [-7.82, 0.0, 8.45], [-7.82, 4.15, 10.42], [-3.91, 1.38, 10.42], [-5.86, 2.77, 10.43], [-5.87, 1.39, 12.37], [-5.87, 4.15, 12.36], [-7.82, 0.0, 12.36], [-7.8, 4.15, 14.32], [-7.8, 1.39, 14.33], [-5.87, 2.78, 14.33], [-5.85, 1.45, 16.33], [-5.86, 4.18, 16.32], [-7.82, 0.01, 16.24], [-7.55, 3.91, 29.45], [-2.33, 2.98, 29.24], [-1.03, 2.06, 27.18], [-1.03, 4.82, 27.21], [-7.55, 3.9, 25.02], [-2.33, 2.98, 25.02], [-1.04, 2.09, 22.84], [-1.03, 4.85, 22.85], [-7.56, 3.96, 20.69], [-2.33, 3.03, 20.62], [-0.94, 2.39, 18.36], [-1.02, 5.12, 18.56], [-2.33, 0.22, 29.45], [-4.94, 4.83, 29.24], [-3.63, 3.9, 27.18], [-3.64, 1.14, 27.21], [-2.33, 0.21, 25.02], [-4.94, 4.82, 25.02], [-3.62, 3.89, 22.85], [-3.63, 1.12, 22.87], [-2.34, 0.26, 20.69], [-4.88, 4.75, 20.67], [-3.69, 3.66, 18.28], [-3.64, 0.97, 18.45], [-4.94, 2.06, 29.45], [-7.55, 1.14, 29.24], [-6.24, 0.22, 27.18], [-6.24, 2.98, 27.21], [-4.94, 2.06, 25.02], [-7.55, 1.14, 25.02], [-6.24, 0.22, 22.82], [-6.24, 2.98, 22.84], [-4.89, 2.0, 20.7], [-7.58, 1.21, 20.68], [-6.24, 0.14, 18.64], [-6.2, 2.89, 18.66]], "relaxed_positions_A": [[-7.82, 4.17, 6.56], [-3.91, 1.36, 6.56], [-1.95, 2.77, 6.55], [-1.95, 1.38, 8.48], [-1.95, 4.15, 8.48], [-3.91, 0.0, 8.45], [-3.91, 4.15, 10.42], [-7.82, 1.38, 10.42], [-1.95, 2.77, 10.43], [-1.95, 1.38, 12.4], [-1.95, 4.14, 12.4], [-3.91, 5.53, 12.38], [-3.94, 4.14, 14.33], [-3.94, 1.39, 14.33], [-1.96, 2.74, 14.37], [-1.95, 1.3, 16.27], [-2.0, 4.14, 16.25], [-3.94, 0.0, 16.24], [-3.91, 4.17, 6.56], [-7.82, 1.36, 6.56], [-5.86, 2.77, 6.55], [-5.86, 1.38, 8.48], [-5.86, 4.15, 8.48], [-7.82, 0.0, 8.45], [-7.82, 4.15, 10.42], [-3.91, 1.38, 10.42], [-5.86, 2.77, 10.43], [-5.87, 1.38, 12.37], [-5.87, 4.16, 12.37], [-7.82, 0.0, 12.39], [-7.79, 4.14, 14.35], [-7.79, 1.39, 14.36], [-5.87, 2.78, 14.33], [-5.85, 1.48, 16.37], [-5.86, 4.2, 16.36], [-7.81, 0.0, 16.27], [-7.54, 3.92, 29.53], [-2.33, 3.0, 29.32], [-1.02, 2.07, 27.25], [-1.02, 4.84, 27.29], [-7.54, 3.91, 25.1], [-2.33, 2.99, 25.1], [-1.04, 2.1, 22.9], [-1.03, 4.86, 22.92], [-7.57, 3.97, 20.75], [-2.33, 3.03, 20.67], [-0.94, 2.39, 18.37], [-1.01, 5.11, 18.59], [-2.33, 0.23, 29.53], [-4.94, 4.84, 29.32], [-3.63, 3.92, 27.25], [-3.63, 1.15, 27.29], [-2.33, 0.23, 25.1], [-4.94, 4.84, 25.1], [-3.62, 3.9, 22.91], [-3.63, 1.13, 22.93], [-2.34, 0.26, 20.72], [-4.89, 4.75, 20.72], [-3.68, 3.67, 18.32], [-3.64, 0.98, 18.47], [-4.94, 2.08, 29.53], [-7.54, 1.15, 29.32], [-6.24, 0.23, 27.25], [-6.24, 2.99, 27.29], [-4.94, 2.07, 25.1], [-7.54, 1.15, 25.1], [-6.24, 0.22, 22.89], [-6.23, 2.99, 22.9], [-4.89, 2.0, 20.74], [-7.57, 1.22, 20.73], [-6.23, 0.16, 18.67], [-6.22, 2.92, 18.7]], "largest_force_eV_per_A": 0.028}, "run_times": ["structure search with the learned potential PET-MAD and D3 (72 atoms): 146 s on 16 vCPUs (AMD EPYC).", "r²SCAN+rVV10 relaxation of a slab in our DFT code, 3 runs (36 to 72 atoms): 32 to 214 s each on 16 vCPUs (AMD EPYC, Intel Xeon).", "r²SCAN+rVV10 single point of a slab in our DFT code, 3 runs (36 to 72 atoms): 26 to 166 s each on 16 vCPUs (Intel Xeon)."]}